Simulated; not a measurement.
{"step": "NH2NH* → NH2* + NH*", "face": "Ir(100)", "about": "Part of a network of reactions for the thermal atomic layer deposition of Ir on itself. The slab was cut from the crystal at rev-vdW-DF2's lattice (a = 3.859 Å), and is 7.7 Å thick, with its lowest 60% of atoms held. In rev-vdW-DF2 its surface energy is 22% above that of the lowest face that was tried, (111). In rev-vdW-DF2's tests of this slab with Cl, CO and an adatom, a finer k-mesh than the energies' moved an energy of adsorption by up to 0.009 eV (0.5%), a wider cell (where the site was the same) by 0.02 eV (0.9%), and more held layers by 0.06 eV (3.3%), where the percentages are of those energies' mean size. This face is as it was cut. A real clean Ir(100) takes on a denser, nearly hexagonal top layer, which many adsorbates undo, and which wasn't calculated.", "method": "Plane-wave PAW DFT in our DFT code. rev-vdW-DF2 made the structures and vibrations, from starts that learned potentials proposed, and r²SCAN+rVV10, optB88-vdW and RPBE are single points on those structures. optB88-vdW is close kin to rev-vdW-DF2, so their agreement shows little, and RPBE has no dispersion, so it binds large fragments too weakly. A star marks what is adsorbed. Each fragment is alone in its cell on a clean face, where a film that grows is crowded and rough. Energies are electronic, with no zero-point energy unless they say so. The slab is Ir80, with its lowest 48 atoms held, in a cell of 1.19 nm² by 22.5 Å, with a dipole correction. Its k-mesh is 2×2 shifted for structures and 3×3 shifted for energies, which are extrapolated from a Gaussian smearing of 0.2 eV. Each energy had a search for lower electronic states. rev-vdW-DF2's also tested for a magnet, and the other methods have spin only where it found one. Wavenumbers are with the slab held still, so by the reduced mass the stretch of a bond to one of its atoms is too low, by up to about half where that atom is much the lighter. Reactants and products are each at their lowest found, and apart, from runs that aren't among those timed here. Atoms count as bonded within 1.22 times the sum of their covalent radii plus 0.1 Å, and hollows of different stacking aren't told apart.", "search": "The learned potential PET-MAD began 18 scans and 40 guesses with the bonds half made, and refined the lowest, which it also tried at 24 other places. Another learned potential climbed from 32 copies of the lowest tops. DFT tried 1 of the lowest paths, and a lower one may exist. Moves between sites and conformers are taken to be faster than the step. One calculator jumped between all these structures, which is the likely cause of any warning on its trajectory's energy.", "known_errors": ["Against 15 barriers of small molecules on Ru, Rh, Ir and NiAl, derived from measurements (three are those of functionals that match molecular beams, one of them RPBE), the mean absolute error was 0.41 eV (46% of the mean size) in rev-vdW-DF2, 0.50 (55%) in r²SCAN+rVV10, 0.35 (39%) in optB88-vdW and 0.16 (18%) in RPBE. On average rev-vdW-DF2 put the 7 from the gas 0.56 eV (77%) too low, the 5 splittings on the surface 0.29 eV (31%) too low and the 3 recombinations 0.28 eV (22%) too high. In rev-vdW-DF2, 29 differences between them of over 0.2 eV (0.87 on average) were 58% off, and 86% had the right sign. So rev-vdW-DF2 missed our pass mark (0.2 eV and 25%, with differences under 50% off and 85% right in sign). RPBE met it. Trends between faces are barely tested. No measured case had a halogen, a precursor or a large ligand, or was on Mo or a silicide.", "A random 162 steps were searched again on PET-MAD alone, about three times as hard and from another seed. In rev-vdW-DF2 its top was over 0.1 eV lower (about 14% of a typical barrier) in 24, and that much higher in 11. Only 10 of the lower ones were converged saddles that lead to the products, and those were at most 0.5 eV lower.", "As a test of the program alone, VASP made r²SCAN+rVV10 single points on the same structures for 1099 steps of smaller fragments without spin. Its barriers differed from our DFT code's by a mean 0.004 eV (0.6% of their mean size), and by at most 0.03."], "outcome": "The top is a saddle that was converged on DFT's forces, with a negative curvature along its mode. DFT relaxations from its two sides gave the structures before and after it. Those could stop at 0.05 eV/Å, so either may be a shelf and no true minimum.", "top_above_the_reactants_eV": {"rev-vdW-DF2": 0.36, "r²SCAN+rVV10": 0.44, "optB88-vdW": 0.32, "RPBE": 0.34, "range": "0.12 eV, 33% of their mean size (0.12 eV without RPBE)"}, "reaction_energy_eV": {"rev-vdW-DF2": -1.56, "r²SCAN+rVV10": -1.69, "optB88-vdW": -1.54, "RPBE": -1.5, "range": "0.19 eV, 12% of their mean size (0.15 eV without RPBE)", "signs": "agree"}, "rates": {"about": "By transition-state theory, at kT/h over the highest in free energy of the top and the two sides, with no tunnelling, diffusion or count of equivalent paths. Where two fragments meet, a constant is per site, and is to be multiplied by both coverages. The adsorbate's atoms vibrate harmonically on a rigid slab, with imaginary modes and those under 50 cm⁻¹ raised to that, which understates the entropy of what is loosely bound.", "°C": [200, 300, 400], "forward": {"rev-vdW-DF2_zero_point_change_to_the_top_eV": -0.1, "rev-vdW-DF2_prefactor_over_the_top_at_300_°C_per_s": "1.1e+13", "log10_rate_constant_per_s": {"rev-vdW-DF2": [10.3, 10.8, 11.2], "r²SCAN+rVV10": [9.4, 10.1, 10.6], "optB88-vdW": [10.6, 11.1, 11.5], "RPBE": [10.5, 11.0, 11.4], "range": [1.2, 1.0, 0.9], "range_without_RPBE": [1.2, 1.0, 0.9]}}, "backward": {"rev-vdW-DF2_zero_point_change_to_the_top_eV": -0.03, "rev-vdW-DF2_prefactor_over_the_top_at_300_°C_per_s": "6.0e+12", "log10_rate_constant_per_s": {"rev-vdW-DF2": [-7.3, -3.8, -1.3], "r²SCAN+rVV10": [-9.5, -5.6, -2.8], "optB88-vdW": [-6.7, -3.3, -0.9], "RPBE": [-6.4, -3.0, -0.7], "range": [3.1, 2.6, 2.1], "range_without_RPBE": [2.8, 2.3, 1.9]}}}, "in_rev-vdW-DF2": {"apart": {"NH2NH*": "N to 2 Ir; N to 1 Ir", "NH2*": "N to 2 Ir", "NH*": "N to 4 Ir"}, "along_the_path": {"before": {"eV_against_the_top_on_the_structures_mesh": -0.35, "parting_N1–N3_Å": 1.47, "bonded": "N to 2 Ir; N to 1 Ir"}, "top": {"eV_against_the_top_on_the_structures_mesh": 0.0, "parting_N1–N3_Å": 1.95, "bonded": "N to 2 Ir; N to 1 Ir"}, "after": {"eV_against_the_top_on_the_structures_mesh": -0.7, "parting_N1–N3_Å": 3.4, "bonded": "N to 2 Ir; N to 1 Ir"}}, "at_the_top": {"bonds_to_the_slab_Å": {"N1–Ir(s)": [1.99, 2.01], "N3–Ir(s)": [2.04]}, "own_bonds_Å": {"N1–H2": 1.03, "N3–H4": 1.03, "N3–H5": 1.03}, "bader_charge_e": -0.4, "bader_charges_e": {"N1": -0.75, "H2": 0.39, "N3": -0.81, "H4": 0.39, "H5": 0.38}, "work_function_eV": {"clean": 5.81, "with_it": 4.95}, "d_band_centre_of_the_bonded_atoms_when_clean_eV": -2.02, "largest_move_of_a_slab_atom_Å": 0.14, "wavenumbers_cm-1": "336i 186 258 400 462 539 586 763 795 821 883 1451 3305 3342 3424", "structure_Å": "N1 0.00 0.00 1.48; H2 -0.02 0.46 2.40; N3 -0.65 -1.78 1.93; H4 0.10 -2.28 2.42; H5 -1.41 -1.54 2.58; Ir(s) -1.35 0.34 0.06; Ir(s) 1.47 0.24 0.13; Ir(s) -1.26 -2.48 0.11"}}, "run_times": ["a search for a fragment's poses with the learned potential PET-MAD (85 atoms): 202 s on 16 vCPUs (Intel Xeon).", "a search for a step's saddles with the learned potential PET-MAD (85 atoms): 1,503 s on 16 vCPUs (Intel Xeon).", "rev-vdW-DF2 search for a saddle and its ends in our DFT code, with the learned potential PET-MAD choosing the steps (85 atoms): 457 s on 16 vCPUs (AMD EPYC).", "rev-vdW-DF2 relaxation of a slab in our DFT code (80 atoms): 58 s on 16 vCPUs (Intel Xeon).", "rev-vdW-DF2 single point on a slab in our DFT code, with a search for lower electronic states, 3 runs (80 to 85 atoms): 42 to 464 s each on 16 vCPUs (AMD EPYC, Intel Xeon).", "r²SCAN+rVV10 single point on a slab in our DFT code, with a search for lower electronic states, 2 runs (80 to 85 atoms): 184 to 475 s each on 16 vCPUs (AMD EPYC, Intel Xeon).", "optB88-vdW single point on a slab in our DFT code, with a search for lower electronic states, 2 runs (80 to 85 atoms): 98 to 99 s each on 16 vCPUs (AMD EPYC, Intel Xeon).", "RPBE single point on a slab in our DFT code, with a search for lower electronic states, 2 runs (80 to 85 atoms): 36 to 84 s each on 16 vCPUs (AMD EPYC, Intel Xeon).", "searches for saddles and their ends with a learned potential, and not DFT (85 atoms): 36 s on one shared H100.", "rev-vdW-DF2 force constants of an adsorbate by finite differences in our DFT code (85 atoms): 1,004 s on 16 vCPUs (AMD EPYC)."]}